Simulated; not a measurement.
{"formula": "Ba2GaSn3", "space_group": "Pmm2", "property": "relaxed structure and formation energy", "method": {"name": "r²SCAN", "program": "dft", "known_error": "On alloys and other crystals with few anions or none in our tests, it missed measured formation enthalpies by 0.05 eV per atom and volumes by 1.5% on average. Its competing phases and elements may have used any of our builds. Put on one zero, their energies agreed within 0.13 meV per atom in nine of ten, but about one magnetic run in fifty ended in another state."}, "notes": ["A learned potential took the relaxation's first steps, and DFT finished it. No distortion of lower symmetry was looked for, except any that an order of spins or orbitals brings, so the crystal may be unstable against one.", "The values with spin–orbit coupling rest on a further run, with no atom moved. All the others leave it out.", "The hull is built from a list of measured and predicted phases of these elements, in the same method. Most of those were relaxed by a learned potential and then loosely by DFT, which in a few left the potential's cell as it was.", "The states at the Fermi level are averaged over about 0.1 eV.", "A label such as Ba1 counts that element's sites, in the structure's order.", "The formation energy is relative to bcc Ba, α-Ga and grey Sn.", "r²SCAN puts grey tin, the reference for Sn, about 0.1 eV per atom too far below white tin, the metal (against the real difference in Mehl et al., arXiv:2010.07168). So a metal's formation energy can be about 0.1 eV too high for each Sn atom, as our fit to measured intermetallics also finds, with a wide scatter. That changes its energy above the hull only where elemental Sn is a competing phase."], "caution": "Some of these results are doubtful; see the notes after them.", "values": {"formation_energy_eV_per_atom": -0.603, "energy_above_hull_meV_per_atom": 81, "cohesive_energy_eV_per_atom": 3.39, "band_gap_eV": 0.0, "states_at_fermi_level_per_eV_per_atom": 0.56, "unenhanced_sommerfeld_coefficient_mJ_per_K2_per_mol_of_atoms": 1.31, "density_g_per_cm3": 5.68, "volume_Å3_per_atom": 34.1, "magnetic_order": "none", "formation_energy_with_spin_orbit_eV_per_atom": -0.605, "band_gap_with_spin_orbit_eV": 0.0, "states_at_fermi_level_with_spin_orbit_per_eV_per_atom": 0.56, "dimensions_of_bonding": 3, "is_polar": true, "nearest_neighbours_Å": {"Ga–Sn": 2.68, "Sn–Sn": 2.87, "Ba–Sn": 3.66}, "neighbours": {"Ba1": "10 Sn (4 at 3.71, 4 at 3.80 and 2 at 3.96 Å) and 2 Ga at 3.85 Å", "Ba2": "8 Sn (4 at 3.66, 2 at 3.75 and 2 at 3.86 Å) and 4 Ga at 3.74 Å", "Ga": "3 Sn (2 at 2.68 and 1 at 2.70 Å) and 6 Ba (4 at 3.74 and 2 at 3.85 Å)", "Sn1": "1 Ga at 2.70 Å, 2 Sn at 2.87 Å and 6 Ba (4 at 3.66 and 2 at 3.96 Å)", "Sn2": "3 Sn (2 at 2.87 and 1 at 2.97 Å) and 6 Ba (4 at 3.71 and 2 at 3.86 Å)", "Sn3": "2 Ga at 2.68 Å (122° apart), 1 Sn at 2.97 Å and 6 Ba (2 at 3.75 and 4 at 3.80 Å)"}, "lowest_mixture_of_other_formulas": [{"formula": "BaSn2", "space_group": "P-3m1", "share_of_atoms": 0.5, "formation_energy_eV_per_atom": -0.696, "structure_is_from": "the Materials Project"}, {"formula": "BaGaSn", "space_group": "P6_3/mmc", "share_of_atoms": 0.5, "formation_energy_eV_per_atom": -0.673, "structure_is_by_analogy": true}], "energy_above_that_mixture_meV_per_atom": 81}, "structure": {"cell": {"a": 4.671, "b": 5.071, "c": 8.639}, "sites": [["Ba", "1a", 0, 0, 0], ["Ba", "1c", 0.5, 0, 0.4961], ["Ga", "1b", 0, 0.5, 0.6648], ["Sn", "1b", 0, 0.5, 0.3526], ["Sn", "1d", 0.5, 0.5, 0.1593], ["Sn", "1d", 0.5, 0.5, 0.8157]], "relaxed_in": "r²SCAN", "before_relaxation": {"source": "a calculated one from the Alexandria database", "space_group": "Pmm2", "cell": {"a": 4.802, "b": 5.009, "c": 8.657}, "sites": [["Ba", "1a", 0, 0, 0], ["Ba", "1c", 0.5, 0, 0.4967], ["Ga", "1b", 0, 0.5, 0.6668], ["Sn", "1b", 0, 0.5, 0.3515], ["Sn", "1d", 0.5, 0.5, 0.1601], ["Sn", "1d", 0.5, 0.5, 0.8169]]}}, "notes_on_the_results": {"notes": ["Another structure of this formula, one from Alexandria in space group Cm, lies 62 meV per atom below the crystal. That structure has a formation energy of −0.666 eV per atom and 34.0 Å³ per atom, and is listed with 6 atoms in its primitive cell. On its own mesh of k-points, that structure's gap is zero in r²SCAN.", "No moments survive from a start with parallel spins."]}, "run_times": {"relaxation_and_ground_state": ["The learned potential PET-MAD, first guess at the structure, which DFT may not use (6 atoms): 12 s on 4 vCPUs (Intel Xeon).", "r²SCAN single point, 4 runs (6 atoms): from 7 s (150 k-points, light settings) to 19 s (432 k-points) on 4 vCPUs, summing to 51 s.", "r²SCAN relaxation (6 atoms, 192 k-points, 6 steps): 38 s on 4 vCPUs (Intel Xeon).", "r²SCAN single point with band energies (6 atoms, 216 k-points, bands at 212 k-points): 16 s on 16 vCPUs (Intel Xeon).", "r²SCAN single point with density of states (6 atoms, 108 k-points, 864-point k-mesh for the density of states): 27 s on 4 vCPUs (Intel Xeon).", "r²SCAN+SOC single point with density of states (6 atoms, 108 k-points, 864-point k-mesh for the density of states): 38 s on 16 vCPUs (Intel Xeon).", "Together these used 23 vCPU-minutes."]}}